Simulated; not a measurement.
{"formula": "Ti2VO6", "space_group": "P4_2/mnm", "property": "refractive index and optical absorption", "method": {"name": "r²SCAN+U by independent particles, moved to HSE06's gap, without excitons, local fields, phonons or spin–orbit coupling", "program": "dft", "known_error": "We have no test on magnets, and in our tests on 54 other crystals with direct gaps over 1.2 eV, it missed the refractive index measured below the gap by 3% on average."}, "notes": ["The onsets share the error of HSE06's gap. In our tests on seven magnetic oxides of Ti or V, HSE06's gap was 0.9 to 2.2 eV wider than the measured one.", "The remaining notes are on the crystal's structure and ground state.", "r²SCAN+U can choose the wrong magnetic order, or give one to a crystal that really has none.", "A U can give moments to a compound with one d electron that really has none, as it does the metal SrVO₃, and VO₂, whose ions really pair."], "caution": "Some of these results are doubtful; see the notes after them.", "structure": {"cell": {"a": 4.549, "c": 8.903}, "sites": [["Ti", "4e", 0, 0, 0.3308], ["V", "2a", 0, 0, 0], ["O", "4f", 0.2969, 0.2969, 0], ["O", "8j", 0.3043, 0.3043, 0.3332]], "relaxed_in": "r²SCAN+U (U = 1.4 eV on Ti and 1 eV on V)", "starting_structure": "a calculated one from the Alexandria database"}, "values": {"refractive_index_at_long_wavelengths": 2.45, "electronic_permittivity": 6.03, "refractive_index_at_589_nm": 2.58, "refractive_index_at_589_nm_by_polarisation": {"across c": 2.55, "along c": 2.64}, "birefringence_at_long_wavelengths": 0.088, "birefringence_at_589_nm": 0.091, "abbe_number": 14, "onset_of_direct_absorption_at_1_per_μm_eV": 2.88, "onset_above_band_gap_eV": 0.09, "onset_of_direct_absorption_at_10_per_μm_eV": 3.99, "direct_absorption_at_589_nm_per_μm": 0, "efficiency_of_an_ideal_solar_cell_0.5_μm_thick_by_direct_absorption_percent": 4.9}, "ground_state": {"method": "r²SCAN+U", "program": "dft", "energy_above_hull_meV_per_atom": 19, "magnetic_order": "antiferromagnetic"}, "notes_on_the_results": {"notes": ["Every transition is moved up by 1.51 eV, which makes the least direct gap 2.84 eV, as in HSE06. The band gap in HSE06 is 2.79 eV, and without phonons nothing is absorbed between the two.", "The transition across r²SCAN+U's least direct gap is forbidden or nearly so: its Kane energy 2|p|²/m is under 0.01 eV. The first transition at that point whose mean Kane energy is 1 eV or more lies 2.10 eV higher.", "The polarisations' onsets lie close together: their spread, from where one reaches 1 per μm to where all do, is 0.07 eV.", "Up to 10 eV, the mean ε₂, smoothed, has peaks of 0.48 at 3.0 eV, 7.2 at 4.5 eV, 8.7 at 5.1 eV and 7.6 at 9.2 eV.", "Sunlight (AM1.5G) offers 3.2 mA/cm² above the band gap of 2.79 eV, of which a film 500 nm thick on a mirror, with no reflection at its front, absorbs 2.2. With only the radiative loss of a perfect absorber with that gap, a film's efficiency would be 4.9%. That is as uncertain as the absorption near the edge.", "The shift exceeds the gap that it corrects, so the strength of the absorption near the edge is uncertain. Where that absorption is strong, the index is uncertain too, even at long wavelengths. In a magnet one shift for all transitions is crude, and those within an ion's own shell, which colour many such crystals, are missing.", "The order of its spins splits polarisations that the given structure makes alike, so the spread of the onsets is unsure, and the birefringence may owe something to that order."]}, "run_times": {"this_property": ["HSE06 single point with band energies (36 atoms, 45 k-points, bands at 8 k-points, spin-polarised): 11 min on 32 vCPUs (AMD EPYC).", "r²SCAN+U single point with independent-particle optics, 2 runs (36 atoms, 96 k-points, spin-polarised): 75 s (1 k-point for the optics, 104 empty bands) and 53 min (149 empty bands) on 16 vCPUs.", "Together these used 20 vCPU-hours."]}}